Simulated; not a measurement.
{"formula": "NiCoMnSe3", "space_group": "P2_1/m", "property": "altermagnetism and spin splitting", "method": {"name": "r²SCAN+rVV10", "program": "dft", "known_error": "Its classing of a given order agreed with a second analysis for all 137 antiferromagnets in our tests, so it is as sure as the calculated order and structure."}, "notes": ["The remaining notes are on the crystal's structure and ground state.", "Without a U, r²SCAN+rVV10 can turn an insulating sulfide or selenide with moments into a metal, as r²SCAN did GaV₄S₈ in our tests, though most such metals had no gap in HSE06 either.", "r²SCAN+rVV10 can give a metal moments that are too large, or that the real one lacks, and can choose the wrong order."], "values": {"is_altermagnet": false, "largest_spin_moment_within_a_sphere_μB": 3.68}, "structure": {"cell": {"a": 6.816, "b": 3.59, "c": 9.54, "beta": 102.09}, "sites": [["Ni", "2e", 0.0511, 0.25, 0.4222], ["Co", "2e", 0.596, 0.25, 0.0841], ["Mn", "2e", 0.2249, 0.25, 0.7018], ["Se", "2e", 0.5762, 0.25, 0.8335], ["Se", "2e", 0.7292, 0.25, 0.4985], ["Se", "2e", 0.941, 0.25, 0.1723]], "relaxed_in": "r²SCAN+rVV10", "starting_structure": "a calculated one from the Open Quantum Materials Database"}, "ground_state": {"method": "r²SCAN+rVV10", "program": "dft", "energy_above_hull_meV_per_atom": 109, "magnetic_order": "antiferromagnetic"}, "notes_on_the_results": {"notes": ["In the calculated order, spins are parallel out to 2.58 Å, and opposed in all of the Mn–Ni pairs at 2.69 Å and in all of the Co–Mn pairs at 2.80 Å. The real crystal's pattern can be another.", "It isn't an altermagnet, since a translation takes one spin's atoms to the other's, which makes the two spins' bands the same at every k-point. None of the orders that were searched is one."]}}